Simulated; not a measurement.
{"step": "Ru(C6H6)(chd)* → Ru(C6H6)* + chd*", "covered_by": "chd*, 2 in the cell, or 1.2 a nm²", "abbreviations": {"chd": "1,3-cyclohexadiene, C6H8", "C6H6": "benzene, C6H6"}, "face": "RuAl(100)", "about": "Part of a network of reactions for the thermal atomic layer deposition of RuAl on itself. The slab was cut from the crystal at rev-vdW-DF2's lattice (a = 2.993 Å), and is 8.8 Å thick, with its lowest 57% of atoms held and Al outermost. In rev-vdW-DF2 it had the lowest surface energy of 8 endings of 5 low-index faces that aren't polar, each in its smallest cell, at chemical potentials midway between those of the film's equilibria with its two neighbouring solids. In rev-vdW-DF2's tests of this slab with Cl, CO and an adatom, a finer k-mesh than the energies' moved an energy of adsorption by up to 0.02 eV (0.9%), a wider cell (where the site was the same) by 0.02 eV (0.9%), and more held layers by 0.02 eV (1.2%), where the percentages are of those energies' mean size.", "method": "Plane-wave PAW DFT in our DFT code. rev-vdW-DF2 made the structures and vibrations, from starts that learned potentials proposed, and r²SCAN+rVV10, optB88-vdW and RPBE are single points on those structures. optB88-vdW is close kin to rev-vdW-DF2, so their agreement shows little. RPBE has no dispersion, so it binds large fragments too weakly, to the slab and to each other. A star marks what is adsorbed. Energies are electronic, with no zero-point energy unless they say so. PET-MAD ran with D3 dispersion. The slab is Al72Ru54, with its lowest 72 atoms held, in a cell of 1.61 nm² by 30 Å, with a dipole correction. Its k-mesh is 2×2 shifted for structures and 3×3 for energies, which are extrapolated from a Gaussian smearing of 0.2 eV. Each energy had a search for lower electronic states. rev-vdW-DF2's also tested for a magnet, and the other methods have spin only where it found one. In a bond or a structure the slab's atoms are marked (s) and the layer's (l), and z is from the slab's highest atom under the layer alone. Atoms count as bonded within 1.22 times the sum of their covalent radii plus 0.1 Å, and hollows of different stacking aren't told apart. Wavenumbers are with the slab held still, so by the reduced mass the stretch of a bond to one of its atoms is too low, by up to about half where that atom is much the lighter. The layer is held still too, so the stretch of a heavy atom's bond to one of its light atoms can be several times too low. The layer's copies are spectators, and whatever the equation names is added to them. Every structure has that same count, which stay whole on the slab but are arranged anew, and its energy is taken against the layer alone, as its own search arranged it, which needn't be the lowest way. What is added can squeeze the spectators into the rest of a small cell, which can cost more than on a wide face at this coverage. Only a metal atom that is added, bare or in a complex, may bond to spectators, and not if one of its ligands is their like. Any other bond to one counts as another species, and so as another step. Whether such a layer would form, or last at a process's temperature, isn't tested here. Each reactant and product is at its lowest found, in a cell of its own with the whole layer. But Ru(C6H6)(chd)* was sought by landing the free molecule, so a lower form may lie behind a barrier. A path may pass through such a form, and the values still count from the given one.", "the_layer_alone_in_rev-vdW-DF2": {"copies_by_their_bonds": {"C to 1 Al (×3)": 2}}, "search": "The learned potential PET-MAD began 64 scans, tried tops in 256 further arrangements of the spectators, and refined the lowest. DFT tried 2 of its lowest paths, and a lower one may exist. Moves between sites, of the spectators too, are taken to be faster than the step.", "known_errors": ["Against 15 barriers of small molecules on Ru, Rh, Ir and NiAl, derived from measurements (three are those of functionals that match molecular beams, one of them RPBE), the mean absolute error was 0.41 eV (46% of the mean size) in rev-vdW-DF2, 0.50 (55%) in r²SCAN+rVV10, 0.35 (39%) in optB88-vdW and 0.16 (18%) in RPBE. On average rev-vdW-DF2 put the 7 from the gas 0.56 eV (77%) too low, the 5 splittings on the surface 0.29 eV (31%) too low and the 3 recombinations 0.28 eV (22%) too high. In rev-vdW-DF2, 29 differences between them of over 0.2 eV (0.87 on average) were 58% off, and 86% had the right sign. So rev-vdW-DF2 missed our pass mark (0.2 eV and 25%, with differences under 50% off and 85% right in sign). RPBE met it. Trends between faces are barely tested. No measured case had a halogen, a precursor or a large ligand, or was on Mo or a silicide.", "In all 26 whole reactions that were checked against tabulated enthalpies (of metal halides, carbonyls and RuO₄), all four methods put the way from the gaseous precursor to the film too far uphill, by a mean 1.6 to 1.9 eV a molecule (47% to 57% of the mean size). Their spread doesn't show this error, and how it's shared among the steps is unknown.", "That check is of clean faces. Among spectators only two values were checked, water's binding among O on Ru and CO's barrier to burning among O on Rh (with 0.44 of a layer, against the measured 0.5), and the mean absolute error was 0.18 eV (20% of the mean size) in rev-vdW-DF2, 0.33 (37%) in r²SCAN+rVV10, 0.18 (21%) in optB88-vdW and 0.27 (30%) in RPBE. These are too few for a pass.", "A lower arrangement may exist. A fragment that is no step's reactant has seldom had such a start.", "Of 161 random states and tops on covered faces, a search twice as long from another seed found one lower by over 0.1 eV for 29 (18%), by 1.12 eV at most, and only a higher one for 25. It found one for 1 of the 2 that had none.", "In 14 random cases with no spin in the narrower cells, VASP's r²SCAN+rVV10 gave the saddles' heights over their two ends within 0.008 eV of this program's on average (1.0% of their mean size), and 0.04 eV at worst."], "outcome": "On the lowest proposed path DFT found no saddle, and its products relaxed straight back to the reactants. The path may rise further, so the barrier is a lower bound for it. The top is no stationary point: DFT relaxed it with its reacting coordinates held where PET-MAD's path was highest, and with springs on any other bond within the adsorbate that was about to part.", "top_above_the_reactants_eV": {"covered": {"r²SCAN+rVV10": 3.64, "optB88-vdW": 3.07, "RPBE": 3.99}}, "top_above_the_free_molecule_eV": {"covered": {"r²SCAN+rVV10": 2.8, "optB88-vdW": 2.13, "RPBE": 4.31, "signs": "agree"}}, "rates": {"about": "By transition-state theory, at kT/h over the highest in free energy of the top and the two sides, with no tunnelling, diffusion or count of equivalent paths. Where two fragments meet, a constant is per site, and is to be multiplied by both coverages. The adsorbate's atoms vibrate harmonically on a rigid slab, with imaginary modes and those under 50 cm⁻¹ raised to that, which understates the entropy of what is loosely bound. They leave out the layer's own vibrations and the entropy of its arrangements. The products apart have no energy here, so no rise to them is counted.", "°C": [200, 300, 400], "forward": {"rev-vdW-DF2_zero_point_change_to_the_top_eV": -0.19, "rev-vdW-DF2_prefactor_over_the_top_at_300_°C_per_s": "5.5e+11", "log10_rate_constant_per_s": {"rev-vdW-DF2": [-21.0, -15.2, -11.1], "r²SCAN+rVV10": [-25.0, -18.5, -14.0], "optB88-vdW": [-19.0, -13.6, -9.8], "RPBE": [-28.8, -21.7, -16.6], "range": [9.8, 8.1, 6.8], "range_without_RPBE": [6.0, 4.9, 4.2]}}, "from_the_gas": {"about": "Of an ideal gas that is trapped at every collision, and then either leaves or takes this step, on 15 sites a nm². It assumes a free way to where the path begins, which may be a ready hole in the layer, so the real chance may be orders of magnitude lower.", "collisions_per_site_and_s_at_10_Pa": [5000.0, 4600.0, 4200.0], "log10_chance_per_collision_if_the_way_in_is_free": {"rev-vdW-DF2": [-30.5, -26.0, -22.8], "r²SCAN+rVV10": [-34.0, -28.9, -25.2], "optB88-vdW": [-26.9, -23.0, -20.2], "RPBE": [-50.1, -42.2, -36.6], "range": [23.2, 19.2, 16.4], "range_without_RPBE": [7.1, 5.9, 5.0]}}}, "in_rev-vdW-DF2": {"apart": {"Ru(C6H6)(chd)*": "no bond to the slab"}, "along_the_path": {"before": {"eV_against_the_top_on_the_structures_mesh": -1.23, "parting_Ru1–C14_Å": 2.03, "bonded": "C to 1 Al (×4)"}, "top": {"eV_against_the_top_on_the_structures_mesh": 0.0, "parting_Ru1–C14_Å": 3.56, "bonded": "C to 1 Al (×5)"}}, "at_the_top": {"bonds_to_the_slab_Å": {"C6–Al(s)": [2.18], "C16–Al(s)": [2.08], "C20–Al(s)": [2.5], "C22–Al(s)": [2.51], "C26–Al(s)": [2.08]}, "own_bonds_Å": {"C2–C4": 1.41, "C4–C6": 1.44, "C6–C8": 1.53, "C8–C11": 1.54, "C2–C14": 1.38, "C11–C14": 1.5, "Ru1–C18": 2.08, "C16–C18": 1.48, "Ru1–C20": 2.03, "C18–C20": 1.47, "Ru1–C22": 2.09, "C20–C22": 1.47, "Ru1–C24": 2.14, "C22–C24": 1.46, "C16–C26": 1.55, "C24–C26": 1.49}, "bader_charge_e": -2.11, "bader_charges_e": {"Ru1": 0.3, "C2": -0.03, "C4": -0.08, "C6": -0.46, "C8": 0.05, "C11": 0.05, "C14": -0.07, "C16": -0.52, "C18": -0.11, "C20": -0.31, "C22": -0.31, "C24": -0.07, "C26": -0.52}, "work_function_eV": {"the_layer_alone": 3.52, "with_it": 3.44}, "moment_of_the_cell_μB": 0.61, "wavenumbers_cm-1": "35i 43 51 55 94 112 116 133 140 161 168 191 254 322 378 397 428 469 482 493 499 524 548 553 573 630 693 711 728 759 765 789 794 833 852 858 897 905 907 919 947 951 970 986 1001 1024 1038 1066 1099 1101 1118 1159 1190 1207 1254 1264 1287 1288 1313 1320 1339 1353 1362 1403 1410 1427 1493 2812 2858 2890 2908 2921 2942 2949 2982 3008 3015 3027 3044 3048 3072", "to_the_nearest_spectators_Å": ["H23–H(l) 2.21", "H5–H(l) 2.24"]}}, "notes": ["On the clean face's lowest proposed path DFT found no saddle, as it only rises towards the products, so there is no top to compare.", "In RPBE the reactant lies above the free molecule at this structure, so barriers and rates from that state mean little there."], "run_times": ["a search for a fragment's layers with the learned potential PET-MAD (252 atoms): 9,763 s on 16 vCPUs (AMD EPYC).", "anneals by molecular dynamics, and relaxations with a learned potential, and not DFT (154 atoms): 64 s on one shared H100.", "relaxations with a learned potential, and not DFT (154 atoms): 2 s on one shared H100.", "rev-vdW-DF2 relaxation of a slab in our DFT code, 4 runs (154 atoms): 244 to 289 s each on 16 vCPUs (AMD EPYC).", "rev-vdW-DF2 single point on a slab in our DFT code, with a search for lower electronic states, 4 runs (154 to 181 atoms): 85 to 1,523 s each on 16 vCPUs (AMD EPYC, Intel Xeon).", "a search for a fragment's poses with the learned potential PET-MAD (153 atoms): 1,210 s on 16 vCPUs (AMD EPYC).", "a search for a step's saddles with the learned potential PET-MAD, 2 runs (153 to 181 atoms): 7,518 to 15,761 s each on 16 vCPUs (AMD EPYC, Intel Xeon).", "a search for a fragment's poses among spectators with the learned potential PET-MAD (181 atoms): 608 s on 16 vCPUs (AMD EPYC).", "rev-vdW-DF2 search for a saddle and its ends in our DFT code, with the learned potential PET-MAD choosing the steps (181 atoms): 6,740 s on 16 vCPUs (Intel Xeon).", "r²SCAN+rVV10 single point on a slab in our DFT code, with a search for lower electronic states (154 atoms): 427 s on 16 vCPUs (Intel Xeon).", "optB88-vdW single point on a slab in our DFT code, with a search for lower electronic states (154 atoms): 399 s on 16 vCPUs (Intel Xeon).", "RPBE single point on a slab in our DFT code, with a search for lower electronic states (154 atoms): 213 s on 16 vCPUs (Intel Xeon).", "r²SCAN+rVV10 single point on a slab in our DFT code, with a search for lower electronic states (181 atoms): 300 s on 32 vCPUs (AMD EPYC).", "optB88-vdW single point on a slab in our DFT code, with a search for lower electronic states (181 atoms): 605 s on 32 vCPUs (Intel Xeon).", "RPBE single point on a slab in our DFT code, with a search for lower electronic states (181 atoms): 217 s on 32 vCPUs (AMD EPYC).", "rev-vdW-DF2 force constants of an adsorbate by finite differences in our DFT code, 5 runs (181 atoms): 1,084 to 2,812 s each on 16 vCPUs (AMD EPYC, Intel Xeon)."]}